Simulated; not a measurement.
{"material": "Bi(0001) on ZrO₂-ended BaZrO₃(001) (cubic perovskite structure)", "family": "metal films on oxides and halides", "design": {"metal": "Bi(0001)", "substrate": "BaZrO3(001):ZrO2"}, "interface": "Bi(0001) on ZrO₂-ended BaZrO₃(001) (cubic perovskite structure)", "metal_structure": "α-arsenic", "model": "A clean film on a clean face, at 0 K. It is strained to a common cell with at least six of its atoms to a layer, and never to a smaller one or a multiple of that, even where the two lattices match, so it usually meets the face at many different sites. The work of adhesion is the work to part them, or twice the metal's surface energy if that is less. The contact angle follows from it by the Young–Dupré equation.", "method": "r²SCAN+rVV10 with PAW, in the DFT code. The learned potential PET-MAD searched for the face's reconstruction and the film's placing, and DFT relaxed the lowest that it found, with the ceramic's lower half held and the film's outer layers rigid. There is no dipole correction. Each material's crystal, the ceramic's surface energy and the metal's were calculated once beforehand, and aren't among this design's timed runs. The crystals are from the DFT code, and a surface energy whose method isn't given above is from the DFT code.", "check_against_measurements": {"summary": "The work of adhesion was compared with published wetting, mostly read at second hand (Harding 1970, Ogino 1973, Li 1992, Gladkikh 2015, and others). Nearly all is of liquid drops, whose works were divided by 0.78, the median ratio of the liquids' measured tensions to the calculated surface energies. On 46 pairs, changes were 0.73 J/m² off, against 0.84 for predicting none, but changes of substrate alone were no better than predicting none, and Fe, Co and Ni on silica came out about 1 J/m² too low. So the least change is supported only for a change of metal. A single contact angle, fitted to all pairs, does better, at 0.60. Pairs that reacted in the laboratory were left out, though some are allowed here, such as Ti on MgO. The angle was not scored, and the height and the barrier are unchecked. Three pairs that were found later, on Y₂O₃ and BaTiO₃, were missed by 0.4 to 0.6 J/m², and leave those figures nearly as they are. Only 16 of the listed crystals were compared, so the rest are unchecked, as are films of Sb, Bi and compounds.", "properties": {"work of adhesion": {"bar": "missed, with an error in a change of 0.73 J/m² where at most 0.45 was allowed, and 73% of signs right where 80% were needed", "least_change_taken_as_resolved": "0.8 J/m²"}}, "failed": {"a work of adhesion's change between two substrates": "an error in a change of 0.68 J/m², against a bar of 0.45 and 0.60 for predicting no change"}}, "warnings": ["To fit the cell, the film is strained by over 7% in one direction, far more than a thick film would hold. The work to part is that strained film's, while the metal's surface energy, which sets the contact angle and caps the work of adhesion, is the unstrained one.", "There is no spin–orbit coupling, which weakens the bonds of metallic bismuth, and lowers the conduction edge of a compound of lead or bismuth."], "work_of_adhesion_J_per_m2": 0.4, "work_to_part_J_per_m2": 0.4, "work_to_part_before_sides_relax_J_per_m2": 0.42, "work_to_part_by_PET_MAD_J_per_m2": 0.25, "given_back_as_sides_relax_J_per_m2": {"film": 0.01, "ceramic": 0.01}, "contact_angle_degrees": 73, "metal_surface_energy_J_per_m2": 0.31, "ceramic_surface_energy_mean_of_both_faces_J_per_m2": 1.36, "first_layer_above_highest_ceramic_atom_angstrom": 3.14, "first_layer_to_nearest_ceramic_atom": {"Bi–Ba": {"least_angstrom": 5.32, "mean_angstrom": 5.55, "film_atoms": 7, "film_atoms_near_the_least": 5, "near_means_within_angstrom": 0.35}, "Bi–O": {"least_angstrom": 3.11, "mean_angstrom": 3.41, "film_atoms": 7, "film_atoms_near_the_least": 4, "near_means_within_angstrom": 0.35}, "Bi–Zr": {"least_angstrom": 3.31, "mean_angstrom": 3.43, "film_atoms": 7, "film_atoms_near_the_least": 7, "near_means_within_angstrom": 0.35}}, "in_the_top_angstrom_of_a_cell_of_the_bare_face": "2 O and 1 Zr", "area_angstrom2": 123.1, "film_principal_strains": [0.0814, -0.0812], "angle_as_laid_between_film_shortest_in_plane_bond_and_face_shortest_repeat_degrees": 0.0, "k_mesh": [6, 1, 1], "electron_barrier_with_HSE06_edges_eV": 2.64, "ceramic_HSE06_gap_on_its_mesh_eV": 4.71, "barrier_range_over_the_middle_atoms_eV": 0.67, "barrier_definition": "The bulk's HSE06 conduction edge, lined up on the electrostatic potential at the slab's middle atoms, less the slab's r²SCAN+rVV10 Fermi level. The range is the span of those atoms' line-ups. That span is between single sites of a thin, relaxed slab, and isn't the mean's error. In 173 test designs the innermost atoms alone moved the mean by at most about 0.25 eV.", "crystals": ["Bi is indexed in R-3m, with a = 4.521 Å, c = 12.034 Å, as DFT relaxed it. It started from the Crystallography Open Database's entry 9009658, which PET-MAD relaxed first."], "structure_relaxed_by_PET_MAD": {"cell_angstrom": [[4.193, 0.0, 0.0], [0.0, 29.353, 0.0], [0.0, 0.0, 30.497]], "elements": ["Ba", "Ba", "Ba", "Ba", "Ba", "Ba", "Ba", "O", "O", "O", "O", "O", "O", "O", "Zr", "Zr", "Zr", "Zr", "Zr", "Zr", "Zr", "O", "O", "O", "O", "O", "O", "O", "O", "O", "O", "O", "O", "O", "O", "Ba", "Ba", "Ba", "Ba", "Ba", "Ba", "Ba", "O", "O", "O", "O", "O", "O", "O", "Zr", "Zr", "Zr", "Zr", "Zr", "Zr", "Zr", "O", "O", "O", "O", "O", "O", "O", "O", "O", "O", "O", "O", "O", "O", "Bi", "Bi", "Bi", "Bi", "Bi", "Bi", "Bi", "Bi", "Bi", "Bi", "Bi", "Bi", "Bi", "Bi", "Bi", "Bi", "Bi", "Bi", "Bi", "Bi", "Bi", "Bi", "Bi", "Bi", "Bi", "Bi", "Bi", "Bi", "Bi", "Bi", "Bi", "Bi", "Bi", "Bi", "Bi", "Bi", "Bi", "Bi", "Bi", "Bi", "Bi", "Bi"], "positions_angstrom": [[4.192, 29.35, 5.616], [4.192, 4.19, 5.616], [4.192, 8.383, 5.616], [4.192, 12.576, 5.616], [4.192, 16.77, 5.616], [4.192, 20.963, 5.616], [4.192, 25.156, 5.616], [2.098, 2.1, 5.5], [2.098, 6.294, 5.5], [2.098, 10.487, 5.5], [2.098, 14.68, 5.5], [2.098, 18.873, 5.5], [2.098, 23.067, 5.5], [2.098, 27.26, 5.5], [2.097, 2.097, 7.541], [2.097, 6.29, 7.541], [2.097, 10.483, 7.541], [2.097, 14.676, 7.541], [2.097, 18.87, 7.541], [2.097, 23.063, 7.541], [2.097, 27.256, 7.541], [0.0, 2.097, 7.541], [0.0, 6.29, 7.541], [0.0, 10.483, 7.541], [0.0, 14.676, 7.541], [0.0, 18.87, 7.541], [0.0, 23.063, 7.541], [0.0, 27.256, 7.541], [2.097, 0.0, 7.541], [2.097, 4.193, 7.541], [2.097, 8.387, 7.541], [2.097, 12.58, 7.541], [2.097, 16.773, 7.541], [2.097, 20.966, 7.541], [2.097, 25.16, 7.541], [0.004, 0.002, 9.81], [0.002, 4.195, 9.806], [-0.002, 8.397, 9.811], [0.001, 12.573, 9.808], [-0.002, 16.79, 9.808], [0.005, 20.962, 9.809], [0.002, 25.171, 9.805], [2.12, 2.104, 9.708], [2.08, 6.286, 9.705], [2.11, 10.498, 9.713], [2.092, 14.671, 9.702], [2.098, 18.876, 9.713], [2.114, 23.062, 9.703], [2.086, 27.253, 9.709], [2.111, 2.101, 11.708], [2.083, 6.294, 11.699], [2.102, 10.488, 11.722], [2.09, 14.683, 11.684], [2.094, 18.876, 11.725], [2.108, 23.069, 11.69], [2.087, 27.261, 11.714], [4.216, 2.096, 11.67], [4.177, 6.292, 11.662], [4.205, 10.484, 11.676], [4.187, 14.68, 11.649], [4.194, 18.87, 11.68], [4.212, 23.064, 11.649], [4.183, 27.255, 11.672], [2.102, 0.0, 11.7], [2.101, 4.195, 11.714], [2.095, 8.386, 11.698], [2.1, 12.588, 11.73], [2.096, 16.77, 11.705], [2.103, 20.971, 11.719], [2.103, 25.156, 11.71], [5.597, 27.035, 15.084], [3.671, 22.834, 15.052], [6.144, 18.648, 15.111], [4.401, 14.425, 15.033], [6.739, 10.267, 15.108], [5.065, 6.052, 15.053], [3.08, 31.235, 15.085], [3.463, 28.526, 16.659], [5.745, 24.318, 16.653], [4.01, 20.148, 16.664], [6.466, 15.91, 16.643], [4.614, 11.759, 16.67], [7.126, 7.537, 16.643], [5.16, 32.719, 16.664], [5.517, 30.518, 19.373], [3.72, 26.324, 19.373], [6.116, 22.131, 19.373], [4.319, 17.938, 19.373], [6.715, 13.745, 19.373], [4.918, 9.551, 19.373], [3.121, 5.358, 19.373], [5.717, 27.722, 20.986], [3.92, 23.529, 20.986], [6.316, 19.336, 20.986], [4.519, 15.142, 20.986], [6.915, 10.949, 20.986], [5.118, 6.756, 20.986], [3.321, 31.916, 20.986], [3.52, 29.12, 23.384], [5.916, 24.927, 23.384], [4.119, 20.734, 23.384], [6.516, 16.54, 23.384], [4.718, 12.347, 23.384], [7.115, 8.154, 23.384], [5.317, 33.313, 23.384], [5.517, 30.518, 24.997], [3.72, 26.324, 24.997], [6.116, 22.131, 24.997], [4.319, 17.938, 24.997], [6.715, 13.745, 24.997], [4.918, 9.551, 24.997], [3.121, 5.358, 24.997]]}, "structure_relaxed_by_DFT": {"cell_angstrom": [[4.193, 0.0, 0.0], [0.0, 29.353, 0.0], [0.0, 0.0, 30.497]], "elements": ["Ba", "Ba", "Ba", "Ba", "Ba", "Ba", "Ba", "O", "O", "O", "O", "O", "O", "O", "Zr", "Zr", "Zr", "Zr", "Zr", "Zr", "Zr", "O", "O", "O", "O", "O", "O", "O", "O", "O", "O", "O", "O", "O", "O", "Ba", "Ba", "Ba", "Ba", "Ba", "Ba", "Ba", "O", "O", "O", "O", "O", "O", "O", "Zr", "Zr", "Zr", "Zr", "Zr", "Zr", "Zr", "O", "O", "O", "O", "O", "O", "O", "O", "O", "O", "O", "O", "O", "O", "Bi", "Bi", "Bi", "Bi", "Bi", "Bi", "Bi", "Bi", "Bi", "Bi", "Bi", "Bi", "Bi", "Bi", "Bi", "Bi", "Bi", "Bi", "Bi", "Bi", "Bi", "Bi", "Bi", "Bi", "Bi", "Bi", "Bi", "Bi", "Bi", "Bi", "Bi", "Bi", "Bi", "Bi", "Bi", "Bi", "Bi", "Bi", "Bi", "Bi", "Bi", "Bi"], "positions_angstrom": [[4.192, 29.35, 5.616], [4.192, 4.19, 5.616], [4.192, 8.383, 5.616], [4.192, 12.576, 5.616], [4.192, 16.77, 5.616], [4.192, 20.963, 5.616], [4.192, 25.156, 5.616], [2.098, 2.1, 5.5], [2.098, 6.294, 5.5], [2.098, 10.487, 5.5], [2.098, 14.68, 5.5], [2.098, 18.873, 5.5], [2.098, 23.067, 5.5], [2.098, 27.26, 5.5], [2.097, 2.097, 7.541], [2.097, 6.29, 7.541], [2.097, 10.483, 7.541], [2.097, 14.676, 7.541], [2.097, 18.87, 7.541], [2.097, 23.063, 7.541], [2.097, 27.256, 7.541], [0.0, 2.097, 7.541], [0.0, 6.29, 7.541], [0.0, 10.483, 7.541], [0.0, 14.676, 7.541], [0.0, 18.87, 7.541], [0.0, 23.063, 7.541], [0.0, 27.256, 7.541], [2.097, 0.0, 7.541], [2.097, 4.193, 7.541], [2.097, 8.387, 7.541], [2.097, 12.58, 7.541], [2.097, 16.773, 7.541], [2.097, 20.966, 7.541], [2.097, 25.16, 7.541], [0.001, 0.008, 9.788], [-0.0, 4.203, 9.786], [-0.001, 8.404, 9.789], [-0.003, 12.576, 9.785], [0.0, 16.802, 9.788], [0.001, 20.964, 9.786], [0.002, 25.185, 9.786], [2.106, 2.112, 9.706], [2.088, 6.289, 9.705], [2.101, 10.506, 9.704], [2.092, 14.676, 9.708], [2.096, 18.884, 9.702], [2.104, 23.069, 9.708], [2.091, 27.259, 9.702], [2.09, 2.113, 11.69], [2.103, 6.308, 11.685], [2.088, 10.5, 11.697], [2.097, 14.696, 11.679], [2.098, 18.889, 11.699], [2.095, 23.082, 11.68], [2.106, 27.275, 11.693], [4.204, 2.112, 11.694], [4.182, 6.307, 11.693], [4.196, 10.501, 11.686], [4.186, 14.698, 11.709], [4.192, 18.885, 11.685], [4.202, 23.08, 11.707], [4.188, 27.269, 11.685], [2.098, 0.014, 11.722], [2.098, 4.208, 11.741], [2.092, 8.399, 11.714], [2.094, 12.601, 11.75], [2.094, 16.783, 11.716], [2.099, 20.985, 11.737], [2.101, 25.168, 11.728], [5.565, 27.016, 14.942], [3.803, 22.769, 14.814], [6.186, 18.627, 14.995], [4.442, 14.354, 14.79], [6.843, 10.236, 14.967], [5.012, 6.014, 14.858], [3.221, 31.194, 14.893], [3.449, 28.511, 16.52], [5.86, 24.273, 16.443], [4.063, 20.139, 16.539], [6.51, 15.85, 16.433], [4.716, 11.738, 16.526], [7.092, 7.497, 16.48], [5.283, 32.694, 16.487], [5.493, 30.399, 19.052], [3.696, 26.206, 19.052], [6.092, 22.013, 19.052], [4.295, 17.82, 19.052], [6.691, 13.626, 19.052], [4.894, 9.433, 19.052], [3.097, 5.24, 19.052], [5.693, 27.604, 20.665], [3.896, 23.41, 20.665], [6.292, 19.217, 20.665], [4.495, 15.024, 20.665], [6.891, 10.831, 20.665], [5.094, 6.637, 20.665], [3.297, 31.797, 20.665], [3.496, 29.002, 23.064], [5.892, 24.808, 23.064], [4.095, 20.615, 23.064], [6.492, 16.422, 23.064], [4.694, 12.228, 23.064], [7.091, 8.035, 23.064], [5.293, 33.195, 23.064], [5.493, 30.399, 24.676], [3.696, 26.206, 24.676], [6.092, 22.013, 24.676], [4.295, 17.82, 24.676], [6.691, 13.626, 24.676], [4.894, 9.433, 24.676], [3.097, 5.24, 24.676]]}, "run_times": ["search of a film's placings with PET-MAD (112 atoms): 125 s on 16 vCPUs (AMD EPYC).", "r²SCAN+rVV10 relaxation of a slab, 5 runs (42 to 112 atoms): 68 to 372 s each on 16 vCPUs (AMD EPYC, Intel Xeon).", "r²SCAN+rVV10 relaxation of a joined cell (112 atoms): 167 s on 16 vCPUs (AMD EPYC).", "r²SCAN+rVV10 relaxation of a bare slab, 2 runs (70 atoms): 176 to 181 s each on 16 vCPUs (Intel Xeon).", "r²SCAN+rVV10 relaxation of a bare film in the DFT code, 2 runs (42 atoms): 40 to 121 s each on 16 vCPUs (AMD EPYC, Intel Xeon).", "r²SCAN+rVV10 single point of a crystal (5 atoms): 5 s on 16 vCPUs (AMD EPYC).", "HSE06 single point of a crystal (5 atoms): 6 s on 16 vCPUs (AMD EPYC).", "r²SCAN+rVV10 single point of a joined cell (112 atoms): 109 s on 16 vCPUs (Intel Xeon)."]}